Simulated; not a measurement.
{"formula": "BaSnSi3O9", "space_group": "P-6c2", "property": "point defect", "of": {"defect": "Sn on Si's site"}, "method": {"name": "HSE06 supercell at one k-point, with the atoms held where r²SCAN left them after a search in PBEsol, and corrected for its size", "program": "VASP 6.6.1, with our DFT code for the band gap and the permittivities, and pydefect 0.10.1 for the correction", "known_error": "This sort of defect wasn't checked systematically, but donors' levels deeper than 0.1 eV were 0.3 eV from measured ones on average, and anion vacancies' 0.5 eV; it binds localised holes less deeply than our study in r²SCAN, by up to 2 eV in the widest gaps."}, "notes": ["Charges from +2 to −2 were calculated, in a supercell of 84 atoms whose images lie 9.9 Å apart. There, at one mean-value k-point, away from Γ, VASP relaxed 20 defect structures with PBEsol, and then, with r²SCAN, the best at each charge that the defect held. A relaxation stops, often at its first step in the second functional, once it is predicted to gain under 4 meV more in the first or 8 meV in the second, and that gain is counted. One that runs out of steps may have up to 50 meV left. The size correction (after Kumagai and Oba) uses a static permittivity of 7.2 to 8.1 by axis.", "VASP then ran HSE06 on four of the defect's structures and on the perfect cell, with the atoms held. Those are the states that were stable in r²SCAN or might become so, and the hybrid hasn't tested any other charge. The valence-band top is the perfect cell's highest level, moved by r²SCAN's step from its k-point to the true top, and the gap of 5.8 eV is HSE06's by our DFT code. These values leave out spin–orbit coupling, which hardly changes the ground state's gap.", "An electron that might trap itself beside it wasn't sought.", "The remaining notes are on the crystal's structure and ground state.", "The gap in r²SCAN is typically 20 to 30% too narrow, by our tests."], "caution": "Some of these results are doubtful; see the notes after them.", "structure": {"cell": {"a": 6.753, "c": 9.888}, "sites": [["Ba", "2a", 0, 0, 0], ["Sn", "2c", "1/3", "2/3", 0], ["Si", "6k", 0.4479, 0.0503, 0.25], ["O", "6k", 0.4173, 0.2774, 0.25], ["O", "12l", 0.0873, 0.41, 0.1144]], "relaxed_in": "r²SCAN", "starting_structure": "a measured one from the Crystallography Open Database"}, "values": {"stable_charges": null, "transition_levels": null}, "ground_state": {"method": "r²SCAN", "program": "our DFT code", "energy_above_hull_meV_per_atom": 0, "magnetic_order": "none"}, "notes_on_the_results": {"notes": ["Its levels in HSE06 aren't settled, since the study in r²SCAN, with self-interaction taken out, traps a hole on it, and the hybrid binds it less than that study does, and by under 0.6 eV if at all, on a structure from that study.", "Counting from the valence-band top, the study from r²SCAN's energies, in the same gap, has (+1/0) at 0.91 eV; (0/−1) at 4.93 eV; (−1/−2) at 5.05 eV. That study's energy at a charge of +1 isn't plain r²SCAN's, whose self-interaction tends to spread a carrier. The trapped hole's energy is taken from its orbital, as calculated in the same structure without that carrier.", "These further numbers aren't settled. By HSE06's own states, at +1, 0, −1 and −2, (+1/0) lies 0.15 eV above the valence-band top, and (0/−2) lies 0.72 eV below the conduction-band bottom."]}, "run_times": {"this_property": ["Our DFT code, r²SCAN single point (28 atoms, 48 k-points): 6 s on 16 vCPUs (AMD EPYC).", "Our DFT code, HSE06 single point with band energies (28 atoms, 18 k-points, bands at 1 k-point): 85 s on 16 vCPUs (AMD EPYC).", "Our DFT code, r²SCAN single point with band energies (28 atoms, 75 k-points, bands at 4 k-points): 21 s on 4 vCPUs (AMD EPYC).", "Our DFT code, r²SCAN DFPT Γ-point phonons, permittivity and Born charges with their ground state (28 atoms, 48 k-points, further k-points of its own for the field's response): 3.0 min on 4 vCPUs (AMD EPYC 9R45).", "pydefect, finite-size charge corrections, 33 runs: 2 to 8 s each on 4 vCPUs, summing to 1.8 min.", "Its runs, timed or not, include those on the perfect crystal, and the semilocal search for the defect's structures."]}}